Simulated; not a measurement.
{"formula": "BaMg2Ag2", "space_group": "I4/mmm", "property": "orbital make-up of the electronic states", "method": {"name": "r²SCAN, with Löwdin's projections of the states", "program": "our DFT code", "known_error": "In our tests on 61 crystals, our DFT code and VASP agreed within 0.05 eV on a centre and 1 point on a share nine times in ten, but another choice of orbitals often changes a share by 10 to 60% of itself, and typically moves a centre by 0.1 eV, or by 0.3 for an early metal's d and 0.7 for a metal's p."}, "notes": ["Our DFT code projects the states on free atoms' orbitals, made orthogonal by Löwdin's method, and our own script averages over energy, so counts and shares are approximate.", "A shell's centre is the mean energy of the middle 80% of its filled states, over all its element's atoms, and its marks are the means around their 10% and 90% points. Its count includes its share of the bonds, so a formally empty shell has one too.", "Energies are from the Fermi level, and states are counted down to −12 eV, or −17 for Ba 5p. A shell may have gaps between its marks, so its centre is a mean and needn't be a level. Weight in a distant band can pull a mark far out, and the centre too.", "Densities of states are of both spins, and are converged to about 5%, except beside narrow peaks and in dips. Those at the Fermi level are averaged over about 0.1 eV, so beside a steep edge they take in its tail.", "The empty d shell of Ba is projected on for the shares, and not for the counts.", "The d shell of Ba is wide enough to take in part of the neighbours' states, so its weight at the Fermi level can be too high.", "These states are calculated without spin–orbit coupling, which would split Ba 5p."], "caution": "Some of these results are doubtful; see the notes after them.", "values": {"filled_shells": {"Ba 5p": {"electrons_per_atom": 6.0, "centre_eV": -13.98, "lower_mark_eV": -14.1, "upper_mark_eV": -13.9}, "Ag 4d": {"electrons_per_atom": 9.9, "centre_eV": -5.12, "lower_mark_eV": -5.5, "upper_mark_eV": -4.7}}, "states_at_the_fermi_level_per_eV_per_atom": 0.5, "mean_states_per_eV_per_atom_in_ranges_from_the_fermi_level": {"−1.5 to 0 eV": 0.4, "−0.3 to 0 eV": 0.48, "0 to 0.3 eV": 0.55, "0 to 1.5 eV": 0.62}, "shares_at_the_fermi_level_percent": {"Ba 5d": 37, "Ag 4d": 2, "the rest": 61}, "states_at_the_fermi_level_per_eV_per_atom_of_its_element": {"Ba 5d": 0.92, "Ag 4d": 0.031}}, "structure": {"cell": {"a": 4.557, "c": 12.805}, "sites": [["Ba", "2a", 0, 0, 0], ["Mg", "4d", 0, 0.5, 0.25], ["Ag", "4e", 0, 0, 0.3848]], "relaxed_in": "r²SCAN", "starting_structure": "a calculated one from the Open Quantum Materials Database"}, "ground_state": {"method": "r²SCAN", "program": "our DFT code", "energy_above_hull_meV_per_atom": 14, "magnetic_order": "none"}, "notes_on_the_results": {"notes": ["Within 1.5 eV of the Fermi level the density of states, per eV and atom and averaged over about 0.1 eV, is highest (0.71) at +0.40 eV. Within 1.5 eV of the Fermi level it is lowest (0.30) at −1.00 eV.", "The rest of the states lies in shells that aren't named, such as most elements' outer s, or in no orbital, as between the atoms. At the Fermi level it is so large that the named shells are a poor description. Most metals' empty p shells aren't projected on, so their neighbours' counts and shares take in part of that weight."]}, "run_times": {"this_property": ["Our DFT code, r²SCAN single point with density of states, 2 runs (5 atoms, 8×8×8 k-mesh, 15×15×15 k-mesh for the density of states): 30 to 32 s each on 4 vCPUs (AMD EPYC).", "Of these, the runs added for the analysis of the shells (methods run: r²SCAN) used 2.0 vCPU-minutes.", "Of these, the runs added for the analysis of the Fermi level (methods run: r²SCAN) used 2.1 vCPU-minutes.", "A calculation may also rest on runs that weren't added for it."]}}